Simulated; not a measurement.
{"formula": "BaSrCuO3", "space_group": "Imm2", "property": "magnetic ground state among collinear orders", "method": {"name": "r²SCAN", "program": "dft", "known_error": "On insulators without a U in our tests, it told rightly whether a magnet has a net moment or is an antiferromagnet in 124 of 135, missed measured ordered moments by 0.4 μB on average, and gave an order to 9 of 22 that really have none. Its competing phases and elements may have used any of our builds. Put on one zero, their energies agreed within 0.13 meV per atom in nine of ten, but about one magnetic run in fifty ended in another state."}, "notes": ["The moments are spins alone, and a site's is that within a sphere whose radius is about 0.4 of its atom's shortest bond.", "A label such as O1 counts that element's sites, in the structure's order."], "caution": "Some of these results are doubtful; see the notes after them.", "values": {"magnetic_order": "antiferromagnetic", "kind_of_order_is_decided_in_this_method": true, "net_moment_μB_per_formula_unit": 0.0, "site_moments_μB": {"Cu": [0.43, -0.43], "O1": [0.05, -0.05], "O2": [0.07, -0.07]}, "list_of_orders": [{"order": "spins opposed in half of the Cu–Cu pairs at 3.66 Å and all at 4.04 Å", "energy_meV_per_magnetic_atom": -51}, {"order": "the ground state's order (spins opposed in all of the Cu–Cu pairs at 3.66 Å and all at 4.04 Å)", "energy_meV_per_magnetic_atom": -50}, {"order": "spins opposed in none of the Cu–Cu pairs at 3.66 Å and all at 4.04 Å", "energy_meV_per_magnetic_atom": -50}, {"order": "no moments", "energy_meV_per_magnetic_atom": 0}]}, "structure": {"cell": {"a": 3.665, "b": 4.026, "c": 12.861}, "sites": [["Ba", "2a", 0, 0, 0], ["Sr", "2a", 0, 0, 0.2922], ["Cu", "2a", 0, 0, 0.6478], ["O", "2a", 0, 0, 0.4951], ["O", "2a", 0, 0, 0.7965], ["O", "2b", 0, 0.5, 0.6537]], "relaxed_in": "r²SCAN", "starting_structure": "a calculated one, made by putting other elements into a structure from the Materials Project or the Crystallography Open Database and relaxing it with the learned potential PET-OMat"}, "ground_state": {"method": "r²SCAN", "program": "dft", "energy_above_hull_meV_per_atom": 27}, "notes_on_the_results": {"notes": ["By their coarse meshes of k-points, the list's energies can be several meV off.", "Another structure of this formula, one from Alexandria in space group C2/m, lies 20 meV per atom below the crystal.", "Spins are opposed in all of the Cu–Cu pairs at 3.67 Å and in all at 4.03 Å. The spins form alternating (110) layers, 2.7 Å apart. The pairs that O bridges at over 140° are Cu–O–Cu at 4.03 Å (176°), all opposed.", "This is the lowest state found from nine collinear starts. The list's distances and energies, per Cu, are from rougher runs with fewer k-points, on the structure relaxed from parallel spins. With the two compared states relaxed and with the full k-points, this state lies 59 meV per Cu below the state without moments. The order that is lowest in the list ends 0.3 meV per Cu above this one. In the list, the state at 0 is a metal.", "Without a U, the gap in r²SCAN of a compound with moments on an open d shell can be several times too narrow."]}}